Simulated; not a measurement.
{"formula": "Sc3VO7", "space_group": "C222_1", "property": "large polarons", "method": {"name": "r²SCAN, by Fröhlich's model and Feynman's solution of it, from the band masses, the Born charges and the vibrations at Γ", "program": "dft", "known_error": "In our tests on six simple semiconductors and halides, the electrons' coupling lay within 20% of the value that follows from measurements in five (listed by Devreese, arXiv:cond-mat/0004497) and was half of it in CuCl (whose measured phonon we took from memory), and holes, edges of d or f bands and compounds of Pb, Bi or Po weren't tested."}, "notes": ["The remaining notes are on the crystal's structure and ground state.", "The gap in r²SCAN is typically 20 to 30% too narrow, by our tests."], "caution": "Some of these results are doubtful; see the notes after them.", "values": {"electron_frohlich_coupling": null, "electron_polaron_binding_meV": null, "electron_polaron_mass_m_e": null, "hole_frohlich_coupling": null, "hole_polaron_binding_meV": null, "hole_polaron_mass_m_e": null, "mean_longitudinal_polar_phonon_meV": null}, "structure": {"cell": {"a": 7.125, "b": 9.779, "c": 6.895}, "sites": [["Sc", "4a", 0.0582, 0, 0], ["Sc", "8c", 0.2294, 0.2712, 0.7621], ["V", "4a", 0.5133, 0, 0], ["O", "4b", 0, 0.1265, 0.25], ["O", "4b", 0, 0.5685, 0.25], ["O", "4b", 0, 0.8539, 0.25], ["O", "8c", 0.1711, 0.3713, 0.0558], ["O", "8c", 0.2049, 0.3735, 0.4761]], "relaxed_in": "r²SCAN", "starting_structure": "a guess, made by putting other elements into a known structure and scaling its cell"}, "ground_state": {"method": "r²SCAN", "program": "dft", "energy_above_hull_meV_per_atom": 70, "magnetic_order": "none"}, "notes_on_the_results": {"notes": ["A vibration at Γ is imaginary, at 145i cm⁻¹, so the crystal would distort. That vibration's kinetic energy is 81% V and 13% O. The model can't be solved with that vibration. ε∞, which doesn't depend on the vibrations, is 5.80."]}, "run_times": {"this_property": ["r²SCAN DFPT Γ-point phonons, permittivity and Born charges with their ground state (22 atoms, 60 k-points, further k-points of its own for the field's response): 76 s on 16 vCPUs (AMD EPYC).", "r²SCAN single point with band energies, 2 runs (22 atoms, 48 k-points, bands at 56 k-points): 12 to 13 s each on 16 vCPUs (AMD EPYC).", "r²SCAN single point with band energies, 5 runs (22 atoms, 48 k-points): from 16 s (bands at 6 k-points) to 18 s (bands at 4 k-points) on 4 vCPUs (AMD EPYC), summing to 85 s.", "Together these used 33 vCPU-minutes."]}}